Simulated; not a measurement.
{"formula": "Sr2P6O17", "space_group": "P2_1", "property": "band gap under pressure", "method": {"name": "r²SCAN, from cells of slightly less and more volume with the shape and atoms relaxed, at 0 K", "program": "dft", "known_error": "In our tests of r²SCAN on nine mostly stiff crystals without moments, the gap's dE/d ln V was on average 1.0 eV from the measured one and its dE/dP 7 meV per GPa, though a soft crystal's error per GPa can be many times that."}, "notes": ["The remaining notes are on the crystal's structure and ground state.", "The gap in r²SCAN is typically 20 to 30% too narrow, by our tests."], "values": {"gap_slope_with_pressure_meV_per_GPa": 58.1, "gap_slope_with_log_volume_eV": -1.79, "least_direct_gap_slope_with_log_volume_eV": -1.68, "hydrostatic_bulk_modulus_GPa": 30.7}, "structure": {"cell": {"a": 7.189, "b": 13.318, "c": 7.204, "beta": 105.33}, "sites": [["Sr", "2a", 0.19, 0, 0.3784], ["Sr", "2a", 0.2155, 0.7143, 0.6716], ["P", "2a", 0.0134, 0.7799, 0.1016], ["P", "2a", 0.2425, 0.4595, 0.0228], ["P", "2a", 0.2592, 0.4911, 0.4466], ["P", "2a", 0.318, 0.2695, 0.4985], ["P", "2a", 0.3243, 0.9666, 0.8817], ["P", "2a", 0.34, 0.1811, 0.8839], ["O", "2a", 0.079, 0.8212, 0.3], ["O", "2a", 0.0946, 0.552, 0.4727], ["O", "2a", 0.1238, 0.1846, 0.8908], ["O", "2a", 0.1443, 0.5239, 0.8617], ["O", "2a", 0.1464, 0.7505, 0.9882], ["O", "2a", 0.1521, 0.3537, 0.031], ["O", "2a", 0.1693, 0.1924, 0.4134], ["O", "2a", 0.2064, 0.3754, 0.4618], ["O", "2a", 0.2269, 0.979, 0.0359], ["O", "2a", 0.2553, 0.5065, 0.2223], ["O", "2a", 0.2469, 0.9033, 0.7091], ["O", "2a", 0.3517, 0.076, 0.7856], ["O", "2a", 0.3634, 0.2614, 0.7338], ["O", "2a", 0.4564, 0.5155, 0.5623], ["O", "2a", 0.455, 0.435, 0.0198], ["O", "2a", 0.479, 0.1921, 0.0709], ["O", "2a", 0.4942, 0.7748, 0.5459]], "relaxed_in": "r²SCAN", "starting_structure": "a measured one from the Crystallography Open Database"}, "ground_state": {"method": "r²SCAN", "program": "dft", "energy_above_hull_meV_per_atom": 0, "band_gap_eV": 6.3, "magnetic_order": "none"}, "notes_on_the_results": {"notes": ["With 2% less and more volume (steps of 0.02 in ln V), and the shape and atoms relaxed, the pressure changes by +0.65 and −0.58 GPa, which is a bulk modulus of 30.7 GPa. Each 1% of volume changes a by 0.24%, b by 0.39% and c by 0.35%, and the angles too.", "The r²SCAN gap changes by +33 meV when squeezed and by −38 meV when stretched, so dE/d ln V is −1.79 eV and dE/dP is 58.1 meV per GPa.", "The least direct gap changes by +33 meV when squeezed and by −34 meV when stretched, so its dE/d ln V is −1.68 eV and its dE/dP is 54.6 meV per GPa."]}, "run_times": {"this_property": ["r²SCAN relaxation in a fixed cell, 9 runs (50 atoms, 60 k-points): from 93 s (4 steps) to 3.0 min (8 steps) on 16 vCPUs (AMD EPYC), summing to 21 min.", "r²SCAN single point with band energies, 3 runs (50 atoms, 20 k-points): from 23 s to 31 s (both of those: bands at 16 k-points) on 16 vCPUs (AMD EPYC), summing to 83 s.", "Together these used 6.1 vCPU-hours."]}}